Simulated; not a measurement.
{"formula": "Ni2MnGa", "space_group": "Fm-3m", "property": "relaxed structure and ground state", "method": {"name": "vdW-DF3-opt2", "program": "VASP 6.6.1", "in_general": "The crystal is relaxed with density functional theory in VASP, a plane-wave PAW code, using vdW-DF3-opt2, a nonlocal van der Waals functional, with spin. DFT starts from a learned potential's guess (PET-MAD or PET-OMat) where that lies near the starting structure, and from the starting structure too where the guess goes far. A few collinear magnetic orders are tried wherever a moment survives, and the relaxation keeps the starting symmetry unless such an order lowers it. All this is at 0 K, for perfectly ordered crystals, without zero-point energy, spin–orbit coupling or a Hubbard U. VASP gives the energies, forces and stresses, and our own optimiser moves the atoms and the cell, with the stress corrected for the finite cutoff.", "caveats": ["This functional's exchange is a GGA's, which makes a magnetic insulator's gap far too narrow, or closes it. In our test rev-vdW-DF2 gave NiCl₂ 1.0 eV, where HSE06 gave 4.2."]}, "notes": ["This functional's exchange is a GGA's, which makes a magnetic insulator's gap far too narrow, or closes it. In our test rev-vdW-DF2 gave NiCl₂ 1.0 eV, where HSE06 gave 4.2."], "values": {"volume_Å3_per_atom": 11.93, "density_g_per_cm3": 8.42, "formation_energy_eV_per_atom": -0.263, "band_gap_eV": 0.0, "magnetic_order": "ferromagnetic", "net_spin_moment_μB_per_formula_unit": 4.03, "largest_atomic_spin_moment_μB": 3.25}, "structure": {"cell": {"a": 5.758}, "sites": [["Ni", "8c", 0.25, 0.25, 0.25], ["Mn", "4a", 0, 0, 0], ["Ga", "4b", 0.5, 0.5, 0.5]], "relaxed_in": "vdW-DF3-opt2", "starting_structure": "a calculated one from the Materials Project", "before_relaxation": {"space_group": "Fm-3m", "cell": {"a": 5.768}, "sites": [["Ni", "8c", 0.25, 0.25, 0.25], ["Mn", "4a", 0, 0, 0], ["Ga", "4b", 0.5, 0.5, 0.5]]}}, "notes_on_the_results": {"notes": ["Relaxed Ni₂MnGa: space group Fm-3m, 4 atoms in the primitive cell, 11.93 Å³ per atom, 8.42 g/cm³", "Neighbours: Ni has 4 Mn at 2.49 Å, 4 Ga at 2.49 Å and 6 Ni at 2.88 Å. Mn has 8 Ni at 2.49 Å and 6 Ga at 2.88 Å. Ga has 8 Ni at 2.49 Å and 6 Mn at 2.88 Å.", "Formation energy: −0.263 eV per atom, from ferromagnetic fcc Ni (space group Fm-3m), antiferromagnetic fcc Mn (space group Fm-3m, not its usual form) and α-Ga (space group Cmce).", "Magnetism: ferromagnetic, with a net moment of 4.03 μB per formula unit (μ₀M = 0.985 T). The moments within atomic spheres, whose radii are about 0.4 of each atom's shortest bond and so grow with it, are Ni 0.36, Mn 3.25, Ga −0.03 μB.", "This is the lowest state found from six collinear starts. On the structure relaxed from parallel spins, rougher runs with fewer k-points give the states these energies in meV per Mn, by the share of Mn–Mn pairs that are opposed: parallel, 0; 1/4 at 4.07 Å and half at 5.75 Å, +42; 2/3 at 4.07 Å and 1/3 at 5.75 Å, +53; half at 4.07 Å and all at 5.75 Å, +59. With each relaxed and with the full k-points, the best other state of short period lies 65 meV per Mn higher. An order that turns over less often, as with two layers up and two down, or unevenly, as with one spin in four, lies closer to parallel spins, at +42 meV per Mn in the rougher runs, but isn't counted as the best other state. At least one more order whose period is longer than the shortest in its direction lies closer too, and isn't counted either. The list leaves out further states, from +78 up.", "Band gap (vdW-DF3-opt2): none, so it is a metal. The density of states at the Fermi level, averaged over about 0.1 eV, is 0.64 per eV per atom. Its spin polarisation is 29%, in favour of the minority spin."]}, "run_times": {"this_calculation": ["VASP, vdW-DF3-opt2 single point, 6 runs (spin-polarised): from 11 s (4 atoms, 5×5×5 k-mesh, light settings) to 3.6 min (8 atoms, 500 k-points) on 16 vCPUs, summing to 7.7 min.", "VASP, vdW-DF3-opt2 single point, 2 runs (16 atoms, 128 k-points, spin-polarised, light settings): 1.9 to 3.0 min each on 32 vCPUs.", "The learned potential PET-OMat, finite-difference Hessian to precondition DFT's relaxation, 3 runs: from 11 s (4 atoms) to 12 s (8 atoms) on 4 vCPUs (AMD EPYC), summing to 35 s.", "VASP, vdW-DF3-opt2 relaxation, 3 runs (spin-polarised, 3 steps): from 2.3 min (4 atoms, 432 k-points) to 10 min (8 atoms, 500 k-points) on 16 vCPUs, summing to 16 min.", "VASP, vdW-DF3-opt2 single point with band energies (4 atoms, 13×13×13 k-mesh, bands at 96 k-points, spin-polarised): 1.9 min on 16 vCPUs (Intel Xeon).", "Together these used 9.5 vCPU-hours."]}}